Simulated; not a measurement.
{"formula": "YbPuSi2O7", "space_group": "C2", "property": "Bader charges", "method": {"name": "r²SCAN+U (U = 1 eV on Pu), with Bader's analysis of the density", "program": "our DFT code", "known_error": "In our tests on over 100 crystals, our DFT code's and VASP's mean charges of an element differed by 0.01 e in the median, and by about 0.3 e at most, in perchlorates, where our DFT code's match a calculation with all the electrons."}, "notes": ["Sites are numbered by element in the order of the structure's list, and are given only where an element's atoms differ by 0.05 e or more.", "A Bader charge is not an oxidation state: in a salt it's usually smaller, and in an alloy it also counts how the atoms share the space.", "Our own script averages the atoms' charges, and gives any maximum of the density on a bond between two like atoms of a non-metal or metalloid to those atoms.", "The values leave out spin–orbit coupling.", "The remaining notes are on the crystal's structure and ground state.", "r²SCAN binds trivalent Yb too weakly, by about 0.6 eV for each Yb atom beyond its usual error, and divalent YbCl₂ by 0.4, in our tests against measurement. It also puts Yb's filled 4f levels too high, which narrows the gap of a compound of divalent Yb or closes it.", "Beside the open 4f shell of trivalent Ce, Eu or Yb, the gap in r²SCAN+U usually opens at the 4f levels, and was 4 to 8 times too narrow in our tests on five oxides.", "r²SCAN+U can choose the wrong magnetic order, or give one to a crystal that really has none."], "caution": "The crystal's structure or ground state is in some doubt; see the notes after the results.", "structure": {"cell": {"a": 7.001, "b": 9.008, "c": 4.733, "beta": 100.89}, "sites": [["Yb", "2a", 0, 0, 0], ["Pu", "2a", 0, 0.6084, 0], ["Si", "4c", 0.2155, 0.3098, 0.4162], ["O", "2b", 0, 0.332, 0.5], ["O", "4c", 0.1282, 0.804, 0.2832], ["O", "4c", 0.2495, 0.4558, 0.2285], ["O", "4c", 0.2236, 0.1593, 0.2279]], "relaxed_in": "r²SCAN+U (U = 1 eV on Pu)", "starting_structure": "a calculated one from the Alexandria database"}, "values": {"mean_charges_e": {"Yb": 2.1, "Pu": 2.33, "Si": 3.33, "O": -1.58}, "charges_of_unlike_sites_e": {"O1": -1.71, "O2": -1.55, "O3": -1.56, "O4": -1.58}, "mean_basin_volumes_Å3": {"Yb": 13.3, "Pu": 18.4, "Si": 2.8, "O": 15.6}}, "ground_state": {"method": "r²SCAN+U", "program": "our DFT code", "energy_above_hull_meV_per_atom": 0, "magnetic_order": "antiferromagnetic"}, "notes_on_the_results": {"notes": ["The remaining notes are on the crystal's structure and ground state.", "The crystal's relaxation moved far from the starting structure.", "The ground state's moments on plutonium are the spins alone, without the orbital moments that spin–orbit coupling brings. The real moments on plutonium, and their order, may be quite different, or they may vanish."]}, "run_times": {"this_property": ["Our DFT code, r²SCAN+U single point with Bader charges (22 atoms, 360 k-points, spin-polarised): 16 min on 16 vCPUs (Intel Xeon)."]}}